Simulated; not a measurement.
{"formula": "Ca3Ag6Sn5", "space_group": "Immm", "property": "electric field gradients and quadrupole couplings", "method": {"name": "r²SCAN", "program": "dft", "known_error": "In our tests on 74 crystals, 83 quadrupole couplings of various elements lay typically 10% from the measured ones, and within 25% four times in five, though small ones can be far off."}, "notes": ["The gradients are for atoms at rest. Vzz is the tensor's principal value of largest size. A coupling is the size of eQVzz/h, for the isotope's tabulated quadrupole moment Q (Stone, IAEA, INDC(NDS)-0833, 2021). A site's number counts its element's sites in the structure's order.", "Spin–orbit coupling is left out, which can move the gradients at and beside Sn. In our tests it moved some heavy elements' by next to nothing, and Bi's in Bi₂Se₃ by over half.", "The remaining notes are on the crystal's structure and ground state.", "r²SCAN puts grey tin, the reference for Sn, about 0.1 eV per atom too far below white tin, the metal (against the real difference in Mehl et al., arXiv:2010.07168). So a metal's formation energy can be about 0.1 eV too high for each Sn atom, as our fit to measured intermetallics also finds, with a wide scatter. That changes its energy above the hull only where elemental Sn is a competing phase."], "caution": "Some of these results are doubtful; see the notes after them.", "values": {"sites": {"Ca1": {"Vzz_1e21_V_per_m2": 0.78, "asymmetry": 0.51, "Vzz_axis": "along a", "isotope": "43Ca", "quadrupole_coupling_size_MHz": 0.765, "highest_NQR_line_MHz": 0.159}, "Ca2": {"Vzz_1e21_V_per_m2": 0.53, "asymmetry": 0.86, "Vzz_axis": "along b", "isotope": "43Ca", "quadrupole_coupling_size_MHz": 0.519, "highest_NQR_line_MHz": 0.102}, "Ag1": {"Vzz_1e21_V_per_m2": 3.67, "asymmetry": 0.09}, "Ag2": {"Vzz_1e21_V_per_m2": 2.23, "asymmetry": 0.92}, "Sn1": {"Vzz_1e21_V_per_m2": -3.8, "asymmetry": 0.77}, "Sn2": {"Vzz_1e21_V_per_m2": 12.4, "asymmetry": 0.32}}}, "structure": {"cell": {"a": 4.663, "b": 10.197, "c": 13.647}, "sites": [["Ca", "2a", 0, 0, 0], ["Ca", "4i", 0, 0, 0.3043], ["Ag", "4h", 0, 0.1875, 0.5], ["Ag", "8l", 0, 0.2817, 0.131], ["Sn", "2d", 0.5, 0, 0.5], ["Sn", "8l", 0, 0.3584, 0.335]], "relaxed_in": "r²SCAN", "starting_structure": "a calculated one from the Alexandria database"}, "ground_state": {"method": "r²SCAN", "program": "dft", "energy_above_hull_meV_per_atom": 11, "magnetic_order": "none"}, "notes_on_the_results": {"notes": ["At Ca2, a coarser mesh of k-points changes the gradient by 6%.", "At Ag1, Ag2, Sn1 and Sn2, a coarser mesh of k-points may change the gradient by up to a quarter, or by 0.04 × 10²¹ V/m² where it is small.", "Where the asymmetry is near 1, Vzz's sign and axis say little."]}, "run_times": {"this_property": ["r²SCAN single point with electric field gradients, 2 runs (14 atoms): 14 s (288 k-points) and 22 s (675 k-points) on 16 vCPUs (AMD EPYC)."]}}